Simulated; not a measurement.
{"formula": "Ti3Te4", "space_group": "C2/m", "property": "band gap", "method": {"name": "HSE06, without phonons or spin–orbit coupling", "program": "dft", "known_error": "In our tests HSE06 left no gap in two magnets that are measured to have one of about 1 eV or more."}, "notes": ["The calculation keeps the crystal's symmetry, so it could miss a gap that needs orbitals or charges to order, or atoms to pair.", "The remaining notes are on the crystal's structure and ground state.", "r²SCAN+rVV10 can give a metal moments that are too large, or that the real one lacks, and can choose the wrong order."], "caution": "Some of these results are doubtful; see the notes after them.", "values": {"band_gap_eV": 0.0}, "structure": {"cell": {"a": 14.508, "b": 3.856, "c": 6.979, "beta": 117.91}, "sites": [["Ti", "2a", 0, 0, 0], ["Ti", "4i", 0.2506, 0, 0.2981], ["Te", "4i", 0.1092, 0, 0.4517], ["Te", "4i", 0.3634, 0, 0.0308]], "relaxed_in": "r²SCAN+rVV10", "starting_structure": "a calculated one from the Materials Project"}, "ground_state": {"method": "r²SCAN+rVV10", "program": "dft", "energy_above_hull_meV_per_atom": 0, "band_gap_eV": 0.0, "band_gap_with_spin_orbit_eV": 0.0, "magnetic_order": "ferrimagnetic"}, "notes_on_the_results": {"notes": ["It isn't counted as a half-metal in HSE06: the minority spin has a gap of 0.28 eV, but the Fermi level lies at or beyond its lower edge.", "HSE06's state is the lower of two that were found with the d or f orbitals filled differently, by 6 meV per atom.", "The remaining notes are on the crystal's structure and ground state.", "Spin–orbit coupling takes the ground state's density of states at the Fermi level from 0.54 to 0.69 per eV per atom."]}, "run_times": {"this_property": ["HSE06 single point with band energies, 2 runs (7 atoms, 108 k-points, bands at 11 k-points, spin-polarised): 5.6 to 6.3 min each on 16 vCPUs (AMD EPYC).", "PBEsol+U single point, 8 runs (7 atoms, 16 k-points, spin-polarised): 6 to 37 s each on 4 vCPUs, summing to 2.2 min.", "PBEsol+U search for the lowest filling of the orbitals (7 atoms, 16 k-points, spin-polarised, light settings): 60 s on 4 vCPUs (AMD EPYC).", "Together these used 3.4 vCPU-hours."]}}